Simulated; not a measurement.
{"formula": "Cu2AuPSe4", "space_group": "I-42m", "property": "Mössbauer parameters", "of": {"nucleus": "197Au"}, "method": {"name": "r²SCAN", "program": "dft", "known_error": "Those of linear gold(I) were 11 to 38% too small, and those of square-planar gold(III) up to 1.9 mm/s off, most of all where the measured one is near zero."}, "notes": ["Spin–orbit coupling is left out, which can move the gradients at and beside Au. In our tests it moved some heavy elements' by next to nothing, and Bi's in Bi₂Se₃ by over half.", "The line was fitted to shifts from −1.47 to +2.45 mm/s, so one outside that range may be further off.", "The remaining notes are on the crystal's structure and ground state.", "The ground state's two gaps alone don't show whether spin–orbit coupling has inverted the bands.", "r²SCAN puts Cu's and Ag's filled d levels too high, so such a compound's gap is typically 0.6 to 1.1 eV too narrow, and can close."], "values": {"sites": {"Au": {"isomer_shift_mm_per_s": null, "quadrupole_splitting_mm_per_s": 1.66, "Vzz_1e21_V_per_m2": 15.6, "asymmetry": 0, "Vzz_axis": "along c"}}}, "structure": {"cell": {"a": 5.71, "c": 10.594}, "sites": [["Cu", "4d", 0, 0.5, 0.25], ["Au", "2a", 0, 0, 0], ["P", "2b", 0, 0, 0.5], ["Se", "8i", 0.2255, 0.2255, 0.3706]], "relaxed_in": "r²SCAN", "starting_structure": "a calculated one from the Alexandria database"}, "ground_state": {"method": "r²SCAN", "program": "dft", "energy_above_hull_meV_per_atom": 58, "magnetic_order": "none"}, "notes_on_the_results": {"notes": ["The parameters are for atoms at rest. Velocities are for the γ ray of 77.3 keV. The splitting has the sign of eQVzz, for the ground level's tabulated quadrupole moment Q of +547 mb (Stone, IAEA, INDC(NDS)-0833, 2021).", "At Au the isomer shift comes out as −1.80 mm/s.", "By Löwdin's projections in the DFT code, Au's d orbitals hold 9.80 electrons, and dxy + dx²−y² − (dxz + dyz)/2 − dz² is +0.03, with z along the axis of Vzz. These counts move charge from anions to cations, so they compare only between sites with like neighbours, and to about 0.03 electron. A positive imbalance makes Vzz more positive, but uneven p orbitals, which aren't counted, often outweigh it.", "The isomer shift is against a source in Pt, from the density at the nucleus by a straight line that is fitted to the measured shifts of 12 sites. It misses those by nearly a fifth of their range, so the shift isn't given as a value."]}, "run_times": {"this_property": ["r²SCAN single point with electric field gradients (8 atoms, 2,304 k-points): 55 s on 4 vCPUs (Intel Xeon).", "r²SCAN single point with electric field gradients on a coarser k-mesh as a check (8 atoms, 1,024 k-points): 91 s on 4 vCPUs (Intel Xeon).", "r²SCAN single point (8 atoms, 600 k-points): 32 s on 4 vCPUs (AMD EPYC).", "Together these used 12 vCPU-minutes."]}}